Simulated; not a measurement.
{"material": "amorphous Ge₂₃Sb₆Se₄₇S₂₄", "nominal_atomic_percent": {"Ge": 23.0, "S": 24.0, "Sb": 6.0, "Se": 47.0}, "how_its_cells_were_made": "A learned potential (a NEP) cooled 6 melts of about 100 atoms (starting temperature 1200 K) at 0.7 K/ps, under 0.3 GPa, and another, PET-MAD, annealed them. VASP, in r²SCAN+rVV10 without spin, then relaxed each glass's atoms and volume at 0 K. The melts were cooled under a load, which was chosen to bring six trial glasses near their measured densities. So fast a quench leaves more disorder than a real glass has, and the composition may really crystallise or unmix.", "cell": "Number 3 of 6. One cell's values scatter about the glass's.", "atoms_in_the_cell": {"Ge": 23, "S": 24, "Sb": 6, "Se": 47}, "structure": {"method": "A learned potential's quench, last relaxed in r²SCAN+rVV10 by our DFT code.", "cubic_cell_side_angstrom": 14.614, "positions_angstrom": {"Ge": [[5.68, 11.44, 11.59], [10.27, 7.41, 3.8], [12.44, 0.96, 13.93], [4.7, 0.3, 11.4], [13.55, 7.02, 5.02], [11.87, 10.06, 5.56], [0.99, 7.01, 1.91], [9.42, 0.66, 4.52], [11.47, 11.4, 8.58], [3.71, 9.16, 1.01], [3.28, 12.8, 9.26], [9.96, 1.97, 7.19], [5.41, 5.47, 6.47], [3.74, 1.4, 4.3], [6.48, 9.45, 0.13], [6.31, 1.64, 14.17], [4.78, 8.91, 6.78], [1.2, 6.47, 13.57], [4.04, 12.53, 5.75], [2.03, 13.37, 2.84], [8.94, 11.04, 10.07], [12.98, 4.61, 13.31], [14.45, 12.91, 0.13]], "S": [[3.36, 5.09, 7.22], [5.29, 7.85, 8.74], [5.32, 7.61, 0.76], [3.21, 0.53, 2.3], [12.03, 5.16, 9.56], [14.41, 7.72, 0.16], [6.52, 14.6, 0.99], [3.08, 11.73, 3.9], [9.37, 11.95, 8.07], [11.54, 6.31, 13.16], [0.14, 13.91, 3.93], [13.54, 4.28, 0.81], [10.7, 1.79, 9.27], [11.34, 7.39, 1.82], [8.68, 2.2, 3.1], [14.59, 5.78, 3.46], [1.79, 12.24, 0.93], [2.58, 8.99, 6.93], [0.44, 0.2, 9.65], [8.37, 6.45, 3.22], [11.03, 14.14, 12.99], [0.22, 5.07, 12.13], [7.66, 12.45, 11.21], [4.93, 14.32, 9.27]], "Sb": [[9.12, 6.9, 0.9], [9.85, 4.07, 9.72], [11.42, 11.93, 14.04], [8.95, 0.53, 1.29], [11.81, 7.22, 10.87], [2.29, 6.79, 5.78]], "Se": [[2.92, 1.99, 11.5], [13.78, 11.33, 13.14], [7.76, 3.47, 0.23], [0.13, 0.44, 13.79], [1.97, 1.84, 9.39], [8.39, 4.17, 12.74], [2.53, 9.68, 13.59], [6.17, 4.84, 11.79], [12.59, 12.83, 1.6], [4.24, 10.72, 9.83], [13.65, 9.24, 4.21], [1.51, 13.3, 10.79], [4.97, 3.31, 3.58], [11.41, 6.14, 5.42], [12.95, 12.95, 7.56], [9.31, 13.33, 3.2], [1.77, 1.95, 5.55], [11.6, 3.68, 1.65], [11.82, 12.46, 5.55], [4.87, 4.8, 13.63], [6.45, 3.63, 5.39], [8.72, 9.49, 0.79], [2.74, 7.76, 12.3], [9.22, 7.48, 11.19], [9.14, 4.21, 7.21], [6.74, 6.25, 8.27], [11.18, 11.05, 10.93], [9.76, 9.59, 4.61], [6.86, 1.19, 11.9], [5.18, 11.01, 1.36], [12.16, 9.28, 7.77], [8.25, 0.47, 6.57], [11.48, 1.5, 5.42], [11.92, 2.71, 12.41], [6.16, 9.28, 12.39], [5.22, 14.58, 5.51], [5.4, 7.4, 5.04], [4.13, 2.55, 14.26], [8.55, 8.81, 9.4], [4.39, 13.0, 12.86], [0.01, 6.5, 7.03], [2.19, 12.65, 7.19], [5.82, 11.02, 6.25], [12.03, 1.33, 1.68], [2.27, 5.37, 0.79], [0.23, 1.5, 3.86], [2.26, 8.77, 2.86]]}}, "density": {"method": "The volume that VASP's r²SCAN+rVV10 gave after the learned potential's quench.", "known_error": "It was about 4% under the measured density in 32 chalcogenide glasses and films.", "g_per_cm3": 3.66}, "thermal_conductivity": {"method": "Calculated by the harmonic theory of Allen and Feldman, in r²SCAN+rVV10 without spin, by our plane-wave PAW DFT code. That relaxed the cell's atoms again at its volume, to 0.003 eV/Å, and found its force constants by perturbation theory, at 300 eV and Γ. They were interpolated to 4×4×4 wavevectors, with the long-ranged forces of the Born charges. A mode's diffusivity sums its couplings to the others by the heat flux, and we gave that sum's delta function a Gaussian's standard deviation of 0.47 meV, which is four spacings of the lower half of the modes. The modes have Bose–Einstein statistics, and the structure is frozen at every temperature. Anharmonicity, the long free paths of sound waves, any electrons' heat and a film's interfaces are left out.", "known_error": "It usually reads low, and it failed its check on changes. For about 35 chalcogenide glasses and films at room temperature, it gave a median of about 0.75 of the measured value, and 0.6 to 1.15 for eight in ten. Most bulk selenides read about 0.7, as did Ge₂Sb₂Te₅, the best-measured film, while one laboratory's films and two Te-rich glasses mostly read high. It followed the changes among bulk Ge–Ga–Se glasses, but among like tellurides it did worse than assuming none. Other temperatures are unchecked, and many such glasses soften or crystallise below 600 K.", "at_300_k_w_per_m_k": 0.12, "along_x_y_and_z_at_300_k_w_per_m_k": [0.126, 0.113, 0.12], "by_temperature_w_per_m_k": {"100 K": 0.105, "150 K": 0.113, "200 K": 0.116, "250 K": 0.118, "300 K": 0.12, "400 K": 0.121, "500 K": 0.121, "600 K": 0.122}}, "dielectric_response": {"method": "Perturbation theory in r²SCAN+rVV10 by our DFT code, on one shifted k-point, with the ions' part from the harmonic modes at Γ. One soft mode can dominate that part in a cell.", "known_error": "These weren't checked against measurements, and defect levels in a quenched cell's gap can inflate them. In 99 chalcogenide cells the electronic constant was a median 6% above that of a method in VASP, and the static one 9%.", "electronic_dielectric_constant": 5.35, "static_dielectric_constant": 7.48, "mean_born_charges_e": {"Ge": 2.36, "S": -1.32, "Sb": 2.38, "Se": -0.78}}, "run_times": ["r²SCAN+rVV10 relaxation, perturbation theory with a field and Allen–Feldman sums in our DFT code (100 atoms): 1,024 s on 16 vCPUs (AMD EPYC)."]}